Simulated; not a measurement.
{"formula": "Rb2PmDySe4", "space_group": "P2/m", "property": "relaxed structure and formation energy", "method": {"name": "r²SCAN+rVV10", "program": "our DFT code"}, "notes": ["A learned potential took the relaxation's first steps, and DFT finished it. No distortion of lower symmetry was looked for, except any that an order of spins or orbitals brings, so the crystal may be unstable against one.", "The hull is built from a list of measured and predicted phases of these elements, in the same method. Most of those were relaxed by a learned potential and then loosely by DFT, which in a few left the potential's cell as it was.", "The density takes Pm's mass number as 145.", "A label such as Rb1 counts that element's sites, in the structure's order.", "The formation energy is relative to bcc Rb, double hcp Pm, hcp Dy (taken without spin, though weak 5d moments would lower that metal by about 20 meV per atom in r²SCAN with 4f frozen) and trigonal Se.", "Our list of phases has no other structure of this formula, so none was compared.", "Pm and Dy are calculated as trivalent, with their 4f electrons held in the core, so those moments and levels are left out. Their PAW files are pslibrary's, regenerated with an added f projector that was set by agreement with VASP.", "Holding 4f in the core leaves false steps in formation energy from one lanthanide to the next. The energy above the hull mostly cancels these steps. A frozen 4f shell overstates the lanthanides' contraction. In our r²SCAN tests against measured cells, insulators' volumes were typically 2% too large with Pr or Nd and 1 to 2% too small with Dy to Tm, against 0.5% too large with Y, La or Lu.", "Promethium has no stable isotope, so this crystal is radioactive.", "The gap in r²SCAN+rVV10 is usually too narrow, but the 4f levels that are left out, above all Pr's and Tb's, can really lie inside a wide gap, and make the real one narrower still."], "values": {"formation_energy_eV_per_atom": -2.033, "energy_above_hull_meV_per_atom": 3, "band_gap_eV": 2.18, "gap_is_direct": true, "least_direct_gap_eV": 2.18, "density_g_per_cm3": 5.34, "volume_Å3_per_atom": 30.86, "magnetic_order_without_4f_moments": "none", "dimensions_of_bonding": 3, "is_polar": false, "nearest_neighbours_Å": {"Dy–Se": 2.88, "Pm–Se": 2.94, "Rb–Se": 3.39}, "neighbours": {"Rb1": "6 Se at 3.44 Å [RbSe₆ octahedron, angles 76 to 104°]", "Rb2": "6 Se at 3.39 Å [RbSe₆ octahedron, angles 76 to 104°]", "Pm": "6 Se (4 at 2.94 and 2 at 2.95 Å) [PmSe₆ octahedron, angles 85 to 95°]", "Dy": "6 Se (2 at 2.88 and 4 at 2.89 Å) [DySe₆ octahedron, angles 86 to 94°]", "Se1": "1 Dy at 2.88 Å, 2 Pm at 2.94 Å and 3 Rb (2 at 3.39 and 1 at 3.44 Å)", "Se2": "2 Dy at 2.89 Å, 1 Pm at 2.95 Å and 3 Rb (1 at 3.39 and 2 at 3.44 Å)"}, "lowest_mixture_of_other_formulas": [{"formula": "RbDySe2", "space_group": "R-3m", "share_of_atoms": 0.5, "formation_energy_eV_per_atom": -2.041, "structure_is_by_analogy": true}, {"formula": "RbPmSe2", "space_group": "R-3m", "share_of_atoms": 0.5, "formation_energy_eV_per_atom": -2.03, "structure_is_by_analogy": true}], "energy_above_that_mixture_meV_per_atom": 3}, "structure": {"cell": {"a": 7.356, "b": 4.246, "c": 8.275, "beta": 107.22}, "sites": [["Rb", "1a", 0, 0, 0], ["Rb", "1e", 0.5, 0.5, 0], ["Pm", "1f", 0, 0.5, 0.5], ["Dy", "1g", 0.5, 0, 0.5], ["Se", "2m", 0.2399, 0, 0.7011], ["Se", "2n", 0.2731, 0.5, 0.3016]], "relaxed_in": "r²SCAN+rVV10", "before_relaxation": {"source": "a calculated one from the Alexandria database", "space_group": "P2/m", "cell": {"a": 7.441, "b": 4.296, "c": 8.382, "beta": 107.19}, "sites": [["Rb", "1a", 0, 0, 0], ["Rb", "1e", 0.5, 0.5, 0], ["Pm", "1f", 0, 0.5, 0.5], ["Dy", "1g", 0.5, 0, 0.5], ["Se", "2m", 0.2385, 0, 0.6988], ["Se", "2n", 0.2735, 0.5, 0.3036]]}}, "notes_on_the_results": {"notes": ["Through its 6 Se, Pm shares edges with 2 Pm and 4 Dy. Through its 6 Se, Dy shares edges with 4 Pm and 2 Dy. That count leaves out Rb.", "No moments survive from a start with parallel spins.", "The band gap is direct, at Γ. The conduction bands are as low at the zone-boundary point k = (0.5, 0.5, −0.5), to within 0.01 eV. Here k is in the reciprocal axes of the conventional cell."], "on_the_method": {"known_error": "On compounds with a large volume per atom in our tests, it missed measured formation enthalpies by 0.06 eV per atom and volumes by 1.7% on average. Its competing phases and elements may have used any of our builds. Put on one zero, their energies agreed within 0.13 meV per atom in nine of ten, but about one magnetic run in fifty ended in another state."}}, "run_times": {"relaxation_and_ground_state": ["The learned potential PET-OMat, first guess at the structure, which DFT may not use (8 atoms): 9 s on 4 vCPUs (AMD EPYC).", "Our DFT code, r²SCAN+rVV10 single point, 2 runs (8 atoms): 17 s (36 k-points, spin-polarised) and 22 s (168 k-points) on 4 vCPUs (Intel Xeon).", "Our DFT code, r²SCAN+rVV10 relaxation (8 atoms, 36 k-points, 5 steps): 21 s on 4 vCPUs (Intel Xeon).", "Our DFT code, r²SCAN+rVV10 single point with band energies (8 atoms, 36 k-points, bands at 100 k-points): 9 s on 16 vCPUs (Intel Xeon).", "Our DFT code, r²SCAN+rVV10 single point with band energies (8 atoms, 36 k-points, bands at 20 k-points): 20 s on 4 vCPUs (Intel Xeon).", "Together these used 8.3 vCPU-minutes."]}}